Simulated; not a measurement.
{"guest": "Si", "face": "Co(0001)", "about": "Si in place of Co, from the face inwards. That bears on whether it gathers at the face of a growing film of Co, or is buried in it.", "method": "Plane-wave PAW DFT in VASP 6.6.1, with its usual datasets at 450 eV. rev-vdW-DF2 made the structures, from the proposals of the learned potential PET-MAD. RPBE, BEEF-vdW and r²SCAN+rVV10 are single points on those, with all lengths scaled to each one's own lattice. The face is an ideal one, in a small cell with no other defect, and energies are electronic unless they say otherwise. The slab is Co54, 10.0 Å thick with its lowest 18 atoms held, in a cell of 0.48 nm² by 23.5 Å. Its k-mesh is 3×3 for structures and 5×5 for energies, which are extrapolated from a Gaussian smearing of 0.2 eV, and have a dipole correction. The slab is a ferromagnet in every run, and rev-vdW-DF2's nonlocal term has its form for spin. Against rev-vdW-DF2's, lengths are +1.7% in RPBE, +1.2% in BEEF-vdW, -0.2% in r²SCAN+rVV10. The guest is counted from solid Si, and the atom that it replaces from ferromagnetic solid Co.", "search": "One Co atom was replaced in each of 3 of its planes. At each site, PET-MAD relaxed 32 starts up to 1.5 Å off the site, and DFT the lowest one or two that stayed within 2.4 Å of it and left the other atoms on theirs. Any structure in which whole planes of the film had slid was set aside, even if lower, since these values are for the unfaulted film. The guest may be lower between the atoms, on top of the face, or where a neighbour has filled the site, none of which is sought here, and nor is any barrier.", "known_errors": ["Our check against measurements, mostly quoted ones, had only lone atoms in pure metals, with no halogen and only two on a lattice site. It added the interstitials' zero-point energies. For the deepest H's energy against the enthalpy of solution in the bulk, in 14 cases (H), rev-vdW-DF2 was off by a mean 0.11 eV (24% of their mean size), and by 21% in the changes between them, which met our mark. The first figure is 42% in RPBE, 52% in BEEF-vdW and 23% in r²SCAN+rVV10. For the face's state against the deepest, beside the enthalpy of segregation, in 15 cases (C, S, Si and H), rev-vdW-DF2 was off by a mean 0.29 eV (23% of their mean size), and by 56% in the changes between them, which missed our mark. The first figure is 25% in RPBE, 25% in BEEF-vdW and 30% in r²SCAN+rVV10. Those on a lattice site were off by 0.70 eV (50%) and 0.75 eV (79%), against measurements that we had marked beforehand as weak.", "In random samples, the differences between a case's states and tops moved by a mean 0.01 eV (1% of their mean size) and at most 0.10 eV, in 174 cases, with two more k-points each way in rev-vdW-DF2. Lone atoms' formation energies then moved by a mean 0.01 eV (1% of their mean size) and at most 0.14 eV, in 171 cases. The Bader charges' grid wasn't tested.", "Our DFT code, a second code with its own datasets, differed on the energies between states and tops by a mean 0.02 eV (1% of their mean size) and at most 0.14 eV, in 122 cases, and in r²SCAN+rVV10 by a mean 0.02 eV (1% of their mean size) and at most 0.15 eV, in 122 cases. It didn't repeat the formation energies.", "On lattice sites, a larger slab moved those differences in rev-vdW-DF2 by a mean 0.11 eV (13% of their mean size) and at most 0.53 eV, in 18 cases, and the formation energies by a mean 0.09 eV (5% of their mean size) and at most 0.59 eV, in 20 cases.", "Between the atoms, a larger slab moved those differences in rev-vdW-DF2 by a mean 0.08 eV (4% of their mean size) and at most 0.37 eV, in 9 cases, and the formation energies by a mean 0.05 eV (4% of their mean size) and at most 0.20 eV, in 9 cases.", "With three times the starts, on the same potential, 1 of 119 states and 1 of 15 tops were new or over 0.05 eV lower."], "sites": [{"site_under_the_outermost_atoms_Å": 0.0, "the_guest_lies": "in the site", "formation_energy_eV": {"rev-vdW-DF2": -1.46, "RPBE": -1.29, "BEEF-vdW": -1.28, "r²SCAN+rVV10": -1.32, "range": "0.18 eV, 13% of their mean size", "signs": "agree"}, "energy_over_that_at_4.0_Å_eV": {"rev-vdW-DF2": -0.52, "RPBE": -0.45, "BEEF-vdW": -0.43, "r²SCAN+rVV10": -0.54, "range": "0.11 eV, 23% of their mean size", "signs": "agree"}, "in_rev-vdW-DF2": {"move_off_the_site_Å": 0.06, "height_over_the_clean_face's_outermost_atoms_Å": 0.06, "nearest_neighbours_Å": {"Co": [2.48, 2.48, 2.48, 2.48, 2.48, 2.48, 2.48, 2.48, 2.48]}, "bader_charge_e": 0.06, "largest_move_of_a_film_atom_Å": 0.03, "change_of_the_cell's_moment_μB": -3.0, "it_and_its_neighbours_Å": "Si 0.00 0.00 0.06; Co -2.48 0.00 0.00; Co -1.24 2.15 0.00; Co -1.24 -2.15 0.00; Co 1.24 -2.15 0.00; Co 2.48 0.00 0.00; Co 1.24 2.15 0.00; Co 0.00 -1.43 -1.98; Co 1.24 0.71 -1.98; Co -1.24 0.71 -1.98"}}, {"site_under_the_outermost_atoms_Å": 1.9, "the_guest_lies": "in the site", "formation_energy_eV": {"rev-vdW-DF2": -0.81, "RPBE": -0.7, "BEEF-vdW": -0.7, "r²SCAN+rVV10": -0.59, "range": "0.22 eV, 31% of their mean size", "signs": "agree"}, "energy_over_that_at_4.0_Å_eV": {"rev-vdW-DF2": 0.14, "RPBE": 0.15, "BEEF-vdW": 0.14, "r²SCAN+rVV10": 0.19, "range": "0.05 eV, 32% of their mean size", "signs": "agree"}, "in_rev-vdW-DF2": {"move_off_the_site_Å": 0.03, "height_over_the_clean_face's_outermost_atoms_Å": -1.97, "nearest_neighbours_Å": {"Co": [2.44, 2.44, 2.44, 2.46, 2.46, 2.46, 2.49, 2.49, 2.49, 2.49, 2.49, 2.49]}, "bader_charge_e": 0.27, "largest_move_of_a_film_atom_Å": 0.02, "change_of_the_cell's_moment_μB": -3.6, "it_and_its_neighbours_Å": "Si 0.00 0.00 -1.97; Co 1.24 -0.71 0.00; Co -1.24 -0.71 0.00; Co 0.00 1.43 0.00; Co 0.00 1.43 -3.97; Co 1.24 -0.71 -3.97; Co -1.24 -0.71 -3.97; Co 1.24 -2.16 -1.94; Co -1.24 -2.16 -1.94; Co -2.49 0.00 -1.94; Co 2.49 0.00 -1.94; Co 1.25 2.16 -1.94; Co -1.25 2.16 -1.94"}}, {"site_under_the_outermost_atoms_Å": 4.0, "the_guest_lies": "in the site", "formation_energy_eV": {"rev-vdW-DF2": -0.94, "RPBE": -0.84, "BEEF-vdW": -0.84, "r²SCAN+rVV10": -0.78, "range": "0.16 eV, 19% of their mean size", "signs": "agree"}, "in_rev-vdW-DF2": {"move_off_the_site_Å": 0.0, "height_over_the_clean_face's_outermost_atoms_Å": -3.97, "nearest_neighbours_Å": {"Co": [2.45, 2.46, 2.46, 2.49, 2.49, 2.49, 2.49, 2.49, 2.49, 2.49, 2.49, 2.49]}, "bader_charge_e": 0.2, "largest_move_of_a_film_atom_Å": 0.02, "change_of_the_cell's_moment_μB": -3.4, "it_and_its_neighbours_Å": "Si 0.00 0.00 -3.97; Co -1.24 0.72 -5.96; Co 1.24 0.72 -5.96; Co 0.00 -1.43 -5.96; Co 1.24 2.16 -3.97; Co -1.24 2.16 -3.97; Co -2.49 0.00 -3.97; Co 2.49 0.00 -3.97; Co -1.25 -2.15 -3.97; Co 1.25 -2.15 -3.97; Co 1.24 0.72 -1.93; Co 0.00 -1.43 -1.93; Co -1.24 0.72 -1.93"}}], "run_times": ["rev-vdW-DF2 single points on a crystal at several volumes in VASP, 2 runs (2 atoms): 395 to 432 s each on 16 vCPUs (AMD EPYC).", "RPBE single points on a crystal at several volumes in VASP, 2 runs (2 atoms): 23 to 76 s each on 16 vCPUs (AMD EPYC).", "BEEF-vdW single points on a crystal at several volumes in VASP, 2 runs (2 atoms): 395 to 399 s each on 16 vCPUs (AMD EPYC).", "r²SCAN+rVV10 single points on a crystal at several volumes in VASP, 2 runs (2 atoms): 214 to 367 s each on 16 vCPUs (AMD EPYC).", "a search with the learned potential PET-MAD, 4 runs (54 atoms): 42 to 46 s each on 16 vCPUs (AMD EPYC, Intel Xeon).", "rev-vdW-DF2 relaxation of a slab in VASP, with the learned potential PET-MAD choosing the steps, 5 runs (54 atoms): 1,982 to 3,042 s each on 16 vCPUs (AMD EPYC, Intel Xeon).", "rev-vdW-DF2 single point on a slab in VASP, with Bader's charges by critic2, 4 runs (54 atoms): 1,948 to 3,864 s each on 16 vCPUs (AMD EPYC).", "RPBE, BEEF-vdW and r²SCAN+rVV10 single points on a slab in VASP, 4 runs (54 atoms): 5,604 to 10,529 s each on 16 vCPUs (AMD EPYC, Intel Xeon)."]}